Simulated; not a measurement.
{"formula": "InAlS3", "space_group": "Cmc2_1", "property": "Seebeck coefficient against doping and temperature", "of": {"carriers": "electrons"}, "method": {"name": "Boltzmann equation at a constant relaxation time, on r²SCAN's bands with spin–orbit coupling and without rVV10", "program": "The DFT code and BoltzTraP2 26.3.1", "known_error": "In our only tests with gaps over 1 eV in r²SCAN, on three oxides and TiCoSb, whose gaps reach 2.2 eV, it fell short of all 14 measured coefficients, typically by a third. Our checks add no k-points between the lines that a note describes, so a value can occasionally be off by several times what they show, above all where many bands cross near an edge, as in a supercell."}, "notes": ["Each mass is that of one parabolic band with as many electrons and the same conductivity or Seebeck coefficient.", "The values without an axis are for grains of all orientations side by side.", "While one sign of carrier conducts, the coefficient depends on how the relaxation time changes with energy, and not on its length. The second set of values has scattering in proportion to the density of states, which in doped crystals missed measurements by more, nearly always falling short, and sometimes had the wrong sign.", "Doping only moves the Fermi level in the static crystal's bands, which is crude at 10²¹ per cm³. Phonon drag and polarons are left out, and whether the crystal can be so doped or so heated isn't calculated.", "The remaining notes are on the crystal's structure and ground state.", "The gap in r²SCAN+rVV10 is typically 20 to 30% too narrow, by our tests."], "structure": {"cell": {"a": 3.763, "b": 19.274, "c": 6.139}, "sites": [["In", "4a", 0, 0.1665, 0], ["Al", "4a", 0, 0.3857, 0.0603], ["S", "4a", 0, 0.065, 0.7016], ["S", "4a", 0, 0.2808, 0.2391], ["S", "4a", 0, 0.3949, 0.6996]], "relaxed_in": "r²SCAN+rVV10", "starting_structure": "a calculated one from the Alexandria database"}, "values": {"net_doping_per_cm3": [1e+18, 1e+19, 1e+20, 1e+21], "seebeck_coefficient_microvolt_per_K": {"300 K": [-374, -191, -94, -60], "600 K": [-530, -339, -193, -108], "900 K": [-650, -454, -276, -144]}, "seebeck_coefficient_with_scattering_by_density_of_states_microvolt_per_K": {"300 K": [-313, -129, 11, 23], "600 K": [-415, -221, -52, 16], "900 K": [-502, -306, -122, -10]}, "seebeck_coefficient_by_axis_microvolt_per_K": {"a": {"300 K": [-377, -193, -92, -69], "600 K": [-533, -342, -196, -119], "900 K": [-658, -463, -286, -156]}, "b": {"300 K": [-373, -189, -91, -32], "600 K": [-517, -325, -173, -65], "900 K": [-615, -418, -237, -90]}, "c": {"300 K": [-372, -189, -100, -70], "600 K": [-538, -348, -206, -123], "900 K": [-668, -472, -295, -159]}}, "conductivity_over_relaxation_time_1e18_per_ohm_m_s": {"300 K": [0.066, 0.63, 4.5, 24], "600 K": [0.046, 0.44, 3.6, 21], "900 K": [0.03, 0.3, 2.7, 19]}, "conductivity_over_relaxation_time_by_axis_1e18_per_ohm_m_s": {"a": {"300 K": [0.08, 0.77, 5.7, 30], "600 K": [0.057, 0.55, 4.5, 28], "900 K": [0.038, 0.38, 3.5, 25]}, "b": {"300 K": [0.06, 0.57, 4.0, 17], "600 K": [0.04, 0.39, 3.0, 14], "900 K": [0.024, 0.23, 2.0, 11]}, "c": {"300 K": [0.057, 0.54, 3.9, 24], "600 K": [0.04, 0.39, 3.3, 22], "900 K": [0.028, 0.28, 2.6, 20]}}, "fermi_level_above_the_conduction_band_bottom_eV": {"300 K": [-0.05, 0.02, 0.14, 0.31], "600 K": [-0.17, -0.05, 0.09, 0.28], "900 K": [-0.35, -0.17, 0.02, 0.24]}, "conductivity_mass_in_electron_masses": {"300 K": [0.43, 0.45, 0.62, 1.2], "600 K": [0.61, 0.63, 0.78, 1.3], "900 K": [0.93, 0.94, 1.0, 1.5]}, "seebeck_mass_in_electron_masses": {"300 K": [0.4, 0.41, 0.72, 2.0], "600 K": [0.66, 0.69, 0.97, 2.0], "900 K": [1.1, 1.1, 1.3, 1.9]}, "highest_power_factor_over_relaxation_time_1e10_W_per_m_K2_s": {"300 K": 8.5, "600 K": 25, "900 K": 39}, "doping_at_that_power_factor_per_cm3": {"300 K": 1e+21, "600 K": 1e+21, "900 K": 1e+21}, "seebeck_coefficient_at_that_power_factor_microvolt_per_K": {"300 K": -60, "600 K": -108, "900 K": -144}, "with_a_coefficient_of_at_least_100_microvolt_per_K": {"highest_power_factor_over_relaxation_time_1e10_W_per_m_K2_s": {"300 K": 3.2}, "doping_at_that_power_factor_per_cm3": {"300 K": 6e+19}, "seebeck_coefficient_at_that_power_factor_microvolt_per_K": {"300 K": -101}}, "gap_of_these_bands_eV": 2.51}, "ground_state": {"method": "r²SCAN+rVV10", "program": "dft", "energy_above_hull_meV_per_atom": 3, "magnetic_order": "none"}, "notes_on_the_results": {"notes": ["The bands have a gap of 2.51 eV, against a gap of 2.51 eV without spin–orbit coupling.", "Within 0.3 eV of their bottom, the conduction bands have minima at Γ (one valley) and at a point near k = (0.31, 1, 0) (2 valleys, 0.15 eV higher). Here k is in the reciprocal axes of the conventional cell. Valleys with a barrier of under 15 meV between them count as one. Where two bands cross, the interpolation can make the crossing look like a valley.", "The sums count the calculated bands' states within 1.2 eV of the band edges, with BoltzTraP2's limit on the Fermi function's argument (fd._FD_XMAX) set to 60. For the second set, our script finds the mean squared velocity at each energy in bins of 0.005 meV, on up to eight randomly shifted k-meshes.", "BoltzTraP2 interpolated the bands from 553 k-points that symmetry leaves distinct, and misses further points near the edges by about 1 meV. The crystal's lattice planes lie up to 9.6 Å apart, so each k-point near a band edge was put on a line of 16 across the zone, at right angles to those planes. As a check, the sums were repeated with lines of half as many, and with a Fourier series that is smoother from one line to the next, each time with other random shifts. That changes the given tables of Seebeck coefficients and conductivities by 1% or less, with a coefficient's size taken as at least 86 μV/K and at most 500.", "The highest power factor is sought among the dopings of 10¹⁷ to 10²¹ per cm³ that give the coefficient the carriers' own sign, and leave the Fermi level within 0.5 eV of the gap. At 300, 600 and 900 K it is still rising at one of those limits. At 300 K its coefficient is under 100 μV/K in size, so the carriers' own conduction of heat would leave a poor thermoelectric."]}, "run_times": {"this_property": ["r²SCAN single point, 2 runs (10 atoms): 8 s (40 k-points) and 15 s (200 k-points) on 4 vCPUs (AMD EPYC).", "r²SCAN single point with band energies, 3 runs (10 atoms, 40 k-points): from 8 s (bands at 10 k-points) to 19 s (bands at 63 k-points) on 4 vCPUs (AMD EPYC), summing to 39 s.", "r²SCAN+SOC single point with band energies, 3 runs (10 atoms, 40 k-points): from 15 s (bands at 42 k-points) to 45 s (bands at 130 k-points) on 16 vCPUs (Intel Xeon), summing to 87 s.", "r²SCAN+SOC single point with band energies, 2 runs (10 atoms, 40 k-points): 47 s (bands at 200 k-points) and 73 s (bands at 201 k-points) on 16 vCPUs (Intel Xeon).", "BoltzTraP2, band interpolation and Boltzmann transport, 3 runs (10 atoms, 22 bands): from 37 s to 43 s (both of those: 553 irreducible k-points) on 4 vCPUs (AMD EPYC), summing to 2.0 min.", "BoltzTraP2, band interpolation and search for valleys (10 atoms, 22 bands, 158 irreducible k-points): 4 s on 4 vCPUs (AMD EPYC).", "Together these used 67 vCPU-minutes."]}}